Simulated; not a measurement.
{"formula": "Zr2Fe3Ni", "space_group": "R-3m", "property": "magnetic moments under pressure", "method": {"name": "r²SCAN, from cells of slightly less and more volume with the shape and atoms relaxed, at 0 K", "program": "dft", "known_error": "In our tests of r²SCAN on three strongly magnetic metals, the net moment's fall with pressure was within 12% of the measured one in two of them, but three times too small in YFe₂, and in 29 crystals whose d ln m/d ln V was 1 or more, another meta-GGA found no magnetic order in half, and typically differed by a factor of two in the rest."}, "notes": ["The remaining notes are on the crystal's structure and ground state.", "r²SCAN puts the magnetic metals Cr, Fe and Co too low in energy beside many of their compounds, so one that has been made can seem unstable, most of all where that element is among its competing phases.", "r²SCAN can give a metal moments that are too large, or that the real one lacks, and can choose the wrong order."], "structure": {"cell": {"a": 4.932, "c": 12.396}, "sites": [["Zr", "6c", 0, 0, 0.3756], ["Fe", "9d", 0.5, 0, 0.5], ["Ni", "3a", 0, 0, 0]], "relaxed_in": "r²SCAN", "starting_structure": "a calculated one from the Alexandria database"}, "values": {"log_moment_slope_with_log_volume": 1.27, "hydrostatic_bulk_modulus_GPa": 143}, "ground_state": {"method": "r²SCAN", "program": "dft", "energy_above_hull_meV_per_atom": 50, "magnetic_order": "antiferromagnetic"}, "notes_on_the_results": {"notes": ["With 2% less and more volume (steps of 0.02 in ln V), and the shape and atoms relaxed, in the same magnetic order, the pressure changes by +2.97 and −2.73 GPa, which is a bulk modulus of 143 GPa. Each 1% of volume changes a by 0.35% and c by 0.30%.", "The integral of the spin density's size, which is 1.53 μB per atom, changes by −2.58% when squeezed and by +2.49% when stretched, so d ln m/d ln V is 1.27."]}, "run_times": {"this_property": ["r²SCAN relaxation in a fixed cell, 5 runs (12 atoms, 500 k-points, spin-polarised): from 39 s to 58 s (both of those: 3 steps) on 16 vCPUs (Intel Xeon), summing to 4.1 min."]}}